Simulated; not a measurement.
{"series": "Core levels of the products of the adsorption of the dimethylaminosilanes on bare Ir(111)", "what_changes": "the number of amino groups", "about": "These values are gathered from the members' own records, and the series may have further members that aren't given here. A pair of members is compared in the methods that have both. The methods disagree on it if two put it in opposite orders, each by more than any stated margin, and it's otherwise too close to tell if one is within that margin. Signs are counted likewise. A percentage is null where the mean size is within the margin. Agreement between methods doesn't show that they're right.", "quantities": [{"quantity": "Si 2p3/2 binding energy from the Fermi level, in eV", "methods_and_checks": ["Plane-wave PAW DFT in VASP 6.6.1, as the difference of total energies with and without a core hole, corrected on a surface for the hole's periodic images. Each functional takes the same structure, which r²SCAN+rVV10 in our DFT code relaxed, mostly from a learned potential's proposal. Each element's binding energies are tied to one measured line, so the functionals' agreement on their size shows little, and it's their changes between members that test them. The runs have a frozen core, and on our test molecules r²SCAN's 2p shifts of Al, Si, P and S were on average 6 to 7% larger than all-electron PySCF's, by up to 0.6 eV, and some metals' were off by as large a share or more. A small shift whose initial- and final-state parts nearly cancel can be off by a larger one. A member with unlike atoms of an element gives the sort that its note names. Unless the quantity names an element, that atom can be of another element from one member to the next, as the one that binds comes first. Outside metals each face has its own zero, its vacuum level, so a change of binding energy between faces includes that of their potentials, and spectra wouldn't show it as it stands. Members can differ in their site and coverage, and their own records have the known errors."], "members": [{"member": "SiH4", "note": "2p3/2 of Si in SiH, bonded to H, and to 3 Ir of the surface; its sort is unchecked against measurements", "r²SCAN": 99.86, "RPBE": 99.88, "PBEsol": 99.94}, {"member": "SiH3(NMe2)", "note": "2p3/2 of Si in C2H6NSi, bonded to N, and to 3 Ir of the surface; its sort is unchecked against measurements", "r²SCAN": 100.03, "RPBE": 100.05, "PBEsol": 100.1}, {"member": "SiH2(NMe2)2", "note": "2p3/2 of Si in C4H12N2Si, bonded to 2 N, and to 2 Ir of the surface; its sort is unchecked against measurements", "r²SCAN": 99.94, "RPBE": 99.97, "PBEsol": 100.0}, {"member": "SiH(NMe2)3", "note": "2p3/2 of Si in C6H18N3Si, bonded to 3 N, and to Ir of the surface; its sort is unchecked against measurements", "r²SCAN": 100.92, "RPBE": 100.92, "PBEsol": 100.89}], "agreement": {"margin": 0.1, "all methods": {"on_each_member's_sign": {"agree": 4, "disagree": 0}, "on_each_pair's_order": {"agree": 4, "disagree": 0, "too_close_to_tell": 2}}, "RPBE against r²SCAN": {"on_each_member's_sign": {"agree": 4, "disagree": 0}, "on_each_pair's_order": {"agree": 4, "disagree": 0, "too_close_to_tell": 2}, "mean_difference": 0.0175, "mean_absolute_difference_as_percent_of_the_mean_size": 0.0, "mean_absolute_difference_in_changes_between_members_as_percent_of_their_mean_size": 2.8}, "PBEsol against r²SCAN": {"on_each_member's_sign": {"agree": 4, "disagree": 0}, "on_each_pair's_order": {"agree": 4, "disagree": 0, "too_close_to_tell": 2}, "mean_difference": 0.045, "mean_absolute_difference_as_percent_of_the_mean_size": 0.1, "mean_absolute_difference_in_changes_between_members_as_percent_of_their_mean_size": 10.4}}}, {"quantity": "shift of the named atom's line from the free molecule's, in eV", "methods_and_checks": ["Plane-wave PAW DFT in VASP 6.6.1, as the difference of total energies with and without a core hole, corrected on a surface for the hole's periodic images. Each functional takes the same structure, which r²SCAN+rVV10 in our DFT code relaxed, mostly from a learned potential's proposal. Each element's binding energies are tied to one measured line, so the functionals' agreement on their size shows little, and it's their changes between members that test them. The runs have a frozen core, and on our test molecules r²SCAN's 2p shifts of Al, Si, P and S were on average 6 to 7% larger than all-electron PySCF's, by up to 0.6 eV, and some metals' were off by as large a share or more. A small shift whose initial- and final-state parts nearly cancel can be off by a larger one. A member with unlike atoms of an element gives the sort that its note names. Unless the quantity names an element, that atom can be of another element from one member to the next, as the one that binds comes first. Outside metals each face has its own zero, its vacuum level, so a change of binding energy between faces includes that of their potentials, and spectra wouldn't show it as it stands. Members can differ in their site and coverage, and their own records have the known errors."], "members": [{"member": "SiH4", "note": "2p3/2 of Si in SiH, bonded to H, and to 3 Ir of the surface; counted from free SiH4's Si bonded to 4 H; its sort is unchecked against measurements", "r²SCAN": -1.68, "RPBE": -1.87, "PBEsol": -1.52}, {"member": "SiH3(NMe2)", "note": "2p3/2 of Si in C2H6NSi, bonded to N, and to 3 Ir of the surface; counted from free SiH3(NMe2)'s Si bonded to 3 H and N; its sort is unchecked against measurements", "r²SCAN": -1.11, "RPBE": -1.26, "PBEsol": -0.94}, {"member": "SiH2(NMe2)2", "note": "2p3/2 of Si in C4H12N2Si, bonded to 2 N, and to 2 Ir of the surface; counted from free SiH2(NMe2)2's Si bonded to 2 H and 2 N; its sort is unchecked against measurements", "r²SCAN": -0.84, "RPBE": -0.93, "PBEsol": -0.63}, {"member": "SiH(NMe2)3", "note": "2p3/2 of Si in C6H18N3Si, bonded to 3 N, and to Ir of the surface; counted from free SiH(NMe2)3's Si bonded to H and 3 N; its sort is unchecked against measurements", "r²SCAN": 0.32, "RPBE": 0.2, "PBEsol": 0.45}], "agreement": {"margin": 0.1, "all methods": {"on_each_member's_sign": {"agree": 4, "disagree": 0}, "on_each_pair's_order": {"agree": 6, "disagree": 0}}, "RPBE against r²SCAN": {"on_each_member's_sign": {"agree": 4, "disagree": 0}, "on_each_pair's_order": {"agree": 6, "disagree": 0}, "mean_difference": -0.138, "mean_absolute_difference_as_percent_of_the_mean_size": 13.9, "mean_absolute_difference_in_changes_between_members_as_percent_of_their_mean_size": 5.3}, "PBEsol against r²SCAN": {"on_each_member's_sign": {"agree": 4, "disagree": 0}, "on_each_pair's_order": {"agree": 6, "disagree": 0}, "mean_difference": 0.168, "mean_absolute_difference_as_percent_of_the_mean_size": 17.0, "mean_absolute_difference_in_changes_between_members_as_percent_of_their_mean_size": 4.0}}}, {"quantity": "shift from the substrate's own line, of a surface atom that the species has changed, in eV", "methods_and_checks": ["Plane-wave PAW DFT in VASP 6.6.1, as the difference of total energies with and without a core hole, corrected on a surface for the hole's periodic images. Each functional takes the same structure, which r²SCAN+rVV10 in our DFT code relaxed, mostly from a learned potential's proposal. Each element's binding energies are tied to one measured line, so the functionals' agreement on their size shows little, and it's their changes between members that test them. The runs have a frozen core, and on our test molecules r²SCAN's 2p shifts of Al, Si, P and S were on average 6 to 7% larger than all-electron PySCF's, by up to 0.6 eV, and some metals' were off by as large a share or more. A small shift whose initial- and final-state parts nearly cancel can be off by a larger one. A member with unlike atoms of an element gives the sort that its note names. Unless the quantity names an element, that atom can be of another element from one member to the next, as the one that binds comes first. Outside metals each face has its own zero, its vacuum level, so a change of binding energy between faces includes that of their potentials, and spectra wouldn't show it as it stands. Members can differ in their site and coverage, and their own records have the known errors."], "members": [{"member": "SiH4", "note": "4f7/2 of surface Ir bonded to H and 9 Ir, and to Si of the species; its sort is unchecked against measurements", "r²SCAN": -0.02, "RPBE": -0.04, "PBEsol": -0.07}, {"member": "SiH3(NMe2)", "note": "4f7/2 of surface Ir bonded to H and 9 Ir, and to Si of the species; its sort is unchecked against measurements", "r²SCAN": -0.02, "RPBE": -0.04, "PBEsol": -0.08}, {"member": "SiH2(NMe2)2", "note": "4f7/2 of surface Ir bonded to 9 Ir, and to N of the species; its sort is unchecked against measurements", "r²SCAN": -0.12, "RPBE": -0.13, "PBEsol": -0.12}, {"member": "SiH(NMe2)3", "note": "4f7/2 of surface Ir bonded to 9 Ir, and to N of the species; its sort is unchecked against measurements", "r²SCAN": -0.12, "RPBE": -0.14, "PBEsol": -0.13}], "agreement": {"margin": 0.1, "all methods": {"on_each_member's_sign": {"agree": 2, "disagree": 0, "too_close_to_tell": 2}, "on_each_pair's_order": {"agree": 0, "disagree": 0, "too_close_to_tell": 6}}, "RPBE against r²SCAN": {"on_each_member's_sign": {"agree": 2, "disagree": 0, "too_close_to_tell": 2}, "on_each_pair's_order": {"agree": 0, "disagree": 0, "too_close_to_tell": 6}, "mean_difference": -0.0175, "mean_absolute_difference_as_percent_of_the_mean_size": null, "mean_absolute_difference_in_changes_between_members_as_percent_of_their_mean_size": null}, "PBEsol against r²SCAN": {"on_each_member's_sign": {"agree": 2, "disagree": 0, "too_close_to_tell": 2}, "on_each_pair's_order": {"agree": 0, "disagree": 0, "too_close_to_tell": 6}, "mean_difference": -0.03, "mean_absolute_difference_as_percent_of_the_mean_size": null, "mean_absolute_difference_in_changes_between_members_as_percent_of_their_mean_size": null}}}, {"quantity": "N 1s binding energy from the Fermi level, in eV", "methods_and_checks": ["Plane-wave PAW DFT in VASP 6.6.1, as the difference of total energies with and without a core hole, corrected on a surface for the hole's periodic images. Each functional takes the same structure, which r²SCAN+rVV10 in our DFT code relaxed, mostly from a learned potential's proposal. Each element's binding energies are tied to one measured line, so the functionals' agreement on their size shows little, and it's their changes between members that test them. The runs have a frozen core, and on our test molecules r²SCAN's 2p shifts of Al, Si, P and S were on average 6 to 7% larger than all-electron PySCF's, by up to 0.6 eV, and some metals' were off by as large a share or more. A small shift whose initial- and final-state parts nearly cancel can be off by a larger one. A member with unlike atoms of an element gives the sort that its note names. Unless the quantity names an element, that atom can be of another element from one member to the next, as the one that binds comes first. Outside metals each face has its own zero, its vacuum level, so a change of binding energy between faces includes that of their potentials, and spectra wouldn't show it as it stands. Members can differ in their site and coverage, and their own records have the known errors."], "members": [{"member": "SiH3(NMe2)", "note": "1s of N in C2H6NSi, bonded to 2 C and Si; its sort is unchecked against measurements", "r²SCAN": 398.59, "RPBE": 398.64, "PBEsol": 398.74}, {"member": "SiH2(NMe2)2", "note": "1s of N in C4H12N2Si, bonded to 2 C and Si, and to Ir of the surface; its sort is unchecked against measurements", "r²SCAN": 398.89, "RPBE": 398.95, "PBEsol": 399.08}, {"member": "SiH(NMe2)3", "note": "1s of N in C6H18N3Si, bonded to 2 C and Si, and to Ir of the surface; its sort is unchecked against measurements", "r²SCAN": 399.11, "RPBE": 399.15, "PBEsol": 399.27}], "agreement": {"margin": 0.1, "all methods": {"on_each_member's_sign": {"agree": 3, "disagree": 0}, "on_each_pair's_order": {"agree": 3, "disagree": 0}}, "RPBE against r²SCAN": {"on_each_member's_sign": {"agree": 3, "disagree": 0}, "on_each_pair's_order": {"agree": 3, "disagree": 0}, "mean_difference": 0.05, "mean_absolute_difference_as_percent_of_the_mean_size": 0.0, "mean_absolute_difference_in_changes_between_members_as_percent_of_their_mean_size": 3.8}, "PBEsol against r²SCAN": {"on_each_member's_sign": {"agree": 3, "disagree": 0}, "on_each_pair's_order": {"agree": 3, "disagree": 0}, "mean_difference": 0.167, "mean_absolute_difference_as_percent_of_the_mean_size": 0.0, "mean_absolute_difference_in_changes_between_members_as_percent_of_their_mean_size": 7.7}}}, {"quantity": "C 1s binding energy from the Fermi level, in eV", "methods_and_checks": ["Plane-wave PAW DFT in VASP 6.6.1, as the difference of total energies with and without a core hole, corrected on a surface for the hole's periodic images. Each functional takes the same structure, which r²SCAN+rVV10 in our DFT code relaxed, mostly from a learned potential's proposal. Each element's binding energies are tied to one measured line, so the functionals' agreement on their size shows little, and it's their changes between members that test them. The runs have a frozen core, and on our test molecules r²SCAN's 2p shifts of Al, Si, P and S were on average 6 to 7% larger than all-electron PySCF's, by up to 0.6 eV, and some metals' were off by as large a share or more. A small shift whose initial- and final-state parts nearly cancel can be off by a larger one. A member with unlike atoms of an element gives the sort that its note names. Unless the quantity names an element, that atom can be of another element from one member to the next, as the one that binds comes first. Outside metals each face has its own zero, its vacuum level, so a change of binding energy between faces includes that of their potentials, and spectra wouldn't show it as it stands. Members can differ in their site and coverage, and their own records have the known errors."], "members": [{"member": "SiH3(NMe2)", "note": "1s of C in C2H6NSi, bonded to 3 H and N; its own record has a doubt; its sort is unchecked against measurements. With a hole in every cell the work function is under 2 eV, so the species probably draws too many electrons.", "r²SCAN": 285.96, "RPBE": 286.04, "PBEsol": 285.92}, {"member": "SiH2(NMe2)2", "note": "1s of C in C4H12N2Si, bonded to 3 H and N; its own record has a doubt; its sort is unchecked against measurements. With a hole in every cell the work function is under 2 eV, so the species probably draws too many electrons.", "r²SCAN": 285.7, "RPBE": 285.73, "PBEsol": 285.64}, {"member": "SiH(NMe2)3", "note": "1s of C in C6H18N3Si, bonded to 3 H and N; the mean of 1 at 285.66 and 5 at 285.45 in r²SCAN; its own record has a doubt; its sort is unchecked against measurements. With a hole in every cell the work function is under 2 eV, so the species probably draws too many electrons.", "r²SCAN": 285.49, "RPBE": 285.48, "PBEsol": 285.42}], "agreement": {"margin": 0.1, "all methods": {"on_each_member's_sign": {"agree": 3, "disagree": 0}, "on_each_pair's_order": {"agree": 3, "disagree": 0}}, "RPBE against r²SCAN": {"on_each_member's_sign": {"agree": 3, "disagree": 0}, "on_each_pair's_order": {"agree": 3, "disagree": 0}, "mean_difference": 0.0333, "mean_absolute_difference_as_percent_of_the_mean_size": 0.0, "mean_absolute_difference_in_changes_between_members_as_percent_of_their_mean_size": 19.1}, "PBEsol against r²SCAN": {"on_each_member's_sign": {"agree": 3, "disagree": 0}, "on_each_pair's_order": {"agree": 3, "disagree": 0}, "mean_difference": -0.0567, "mean_absolute_difference_as_percent_of_the_mean_size": 0.0, "mean_absolute_difference_in_changes_between_members_as_percent_of_their_mean_size": 6.4}}}]}